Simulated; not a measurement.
{"formula": "AgScSe2", "space_group": "P2_12_12_1", "property": "infrared spectrum", "method": {"name": "r²SCAN, from the harmonic vibrations at Γ and the Born charges", "program": "dft", "known_error": "In our tests of r²SCAN on 200 measured infrared and Raman lines of 41 crystals, half of the frequencies were within 1.6% and nine in ten within 7%, soft ones worst, but no intensity was compared with a measurement."}, "notes": ["By symmetry, the optical modes are 12A, seen in Raman spectra alone; and 11B1 + 11B2 + 11B3, seen in both Raman and infrared spectra.", "Only a few kinds of bond are examined in naming a mode's motion, so it may also stretch others.", "The lines are at their harmonic, transverse frequencies. Stability away from Γ wasn't calculated. Intensities are areas, averaged over directions and for a mole of the formula as it's written. A relative one has the largest as 100, and is null where symmetry forbids the line. Brackets give the direction of the field that is absorbed. Only the main shares of the kinetic energy are given.", "The remaining notes are on the crystal's structure and ground state.", "A real form can lie above another if it is made at high pressure or temperature. DFT can also misrank two forms, as r²SCAN puts rutile above anatase, and hcp Co above bcc.", "r²SCAN puts Cu's and Ag's filled d levels too high, so such a compound's gap is typically 0.6 to 1.1 eV too narrow, and can close."], "caution": "Some of these results are doubtful; see the notes after them.", "structure": {"cell": {"a": 3.988, "b": 6.775, "c": 13.224}, "sites": [["Ag", "4a", 0.0245, 0.2133, 0.3811], ["Sc", "4a", 0.2254, 0.7196, 0.3698], ["Se", "4a", 0.224, 0.5765, 0.7252], ["Se", "4a", 0.2303, 0.9709, 0.531]], "relaxed_in": "r²SCAN", "starting_structure": "a calculated one from the Materials Project"}, "values": {"infrared_active_lines": 33, "strongest_line_cm-1": 179, "its_intensity_km_per_mol": 455, "total_intensity_km_per_mol": 1862, "highest_polar_longitudinal_frequency_cm-1": 277, "lines": [{"frequency_cm-1": 25, "symmetry": "A", "relative_intensity": null, "raman_active": true, "kinetic_energy": "Ag 83%, Se 16%"}, {"frequency_cm-1": 28, "symmetry": "B2 (∥ b)", "relative_intensity": 0, "raman_active": true, "kinetic_energy": "Ag 89%"}, {"frequency_cm-1": 39, "symmetry": "B1 (∥ c)", "relative_intensity": 0, "raman_active": true, "kinetic_energy": "Ag 83%"}, {"frequency_cm-1": 41, "symmetry": "B3 (∥ a)", "relative_intensity": 0, "raman_active": true, "kinetic_energy": "Ag 76%, Se 21%"}, {"frequency_cm-1": 48, "symmetry": "A", "relative_intensity": null, "raman_active": true, "kinetic_energy": "Ag 54%, Se 35%"}, {"frequency_cm-1": 53, "symmetry": "A", "relative_intensity": null, "raman_active": true, "kinetic_energy": "Ag 62%, Se 29%"}, {"frequency_cm-1": 55, "symmetry": "B3 (∥ a)", "relative_intensity": 2, "raman_active": true, "kinetic_energy": "Ag 65%, Se 27%"}, {"frequency_cm-1": 55, "symmetry": "B1 (∥ c)", "relative_intensity": 0, "raman_active": true, "kinetic_energy": "Ag 48%, Se 41%"}, {"frequency_cm-1": 66, "symmetry": "B1 (∥ c)", "relative_intensity": 0, "raman_active": true, "kinetic_energy": "Ag 48%, Se 37%, Sc 16%"}, {"frequency_cm-1": 69, "symmetry": "B2 (∥ b)", "relative_intensity": 0, "raman_active": true, "kinetic_energy": "Ag 78%, Se 19%"}, {"frequency_cm-1": 72, "symmetry": "A", "relative_intensity": null, "raman_active": true, "kinetic_energy": "Se 49%, Ag 25%, Sc 25%"}, {"frequency_cm-1": 78, "symmetry": "B3 (∥ a)", "relative_intensity": 0, "raman_active": true, "kinetic_energy": "Ag 81%, Se 18%"}, {"frequency_cm-1": 85, "symmetry": "A", "relative_intensity": null, "raman_active": true, "kinetic_energy": "Se 48%, Ag 32%, Sc 20%", "motion": "stretches Ag–Se"}, {"frequency_cm-1": 87, "symmetry": "B2 (∥ b)", "relative_intensity": 1, "raman_active": true, "kinetic_energy": "Se 57%, Ag 26%, Sc 17%"}, {"frequency_cm-1": 94, "symmetry": "B2 (∥ b)", "relative_intensity": 4, "raman_active": true, "kinetic_energy": "Se 56%, Ag 25%, Sc 19%"}, {"frequency_cm-1": 94, "symmetry": "B1 (∥ c)", "relative_intensity": 0, "raman_active": true, "kinetic_energy": "Se 52%, Ag 26%, Sc 23%", "motion": "stretches Ag–Se"}, {"frequency_cm-1": 115, "symmetry": "B1 (∥ c)", "relative_intensity": 0, "raman_active": true, "kinetic_energy": "Se 63%, Ag 26%", "motion": "stretches Ag–Se"}, {"frequency_cm-1": 117, "symmetry": "B3 (∥ a)", "relative_intensity": 0, "raman_active": true, "kinetic_energy": "Se 73%, Sc 22%"}, {"frequency_cm-1": 119, "symmetry": "B2 (∥ b)", "relative_intensity": 0, "raman_active": true, "kinetic_energy": "Se 69%, Sc 24%"}, {"frequency_cm-1": 126, "symmetry": "A", "relative_intensity": null, "raman_active": true, "kinetic_energy": "Se 94%"}, {"frequency_cm-1": 128, "symmetry": "B2 (∥ b)", "relative_intensity": 5, "raman_active": true, "kinetic_energy": "Se 74%", "motion": "stretches Ag–Se"}, {"frequency_cm-1": 131, "symmetry": "B3 (∥ a)", "relative_intensity": 0, "raman_active": true, "kinetic_energy": "Se 93%"}, {"frequency_cm-1": 132, "symmetry": "A", "relative_intensity": null, "raman_active": true, "kinetic_energy": "Se 61%, Sc 25%", "motion": "stretches Ag–Se"}, {"frequency_cm-1": 141, "symmetry": "B2 (∥ b)", "relative_intensity": 0, "raman_active": true, "kinetic_energy": "Se 81%", "motion": "stretches Ag–Se and Sc–Se"}, {"frequency_cm-1": 145, "symmetry": "B1 (∥ c)", "relative_intensity": 5, "raman_active": true, "kinetic_energy": "Se 75%, Ag 21%", "motion": "stretches Ag–Se"}, {"frequency_cm-1": 151, "symmetry": "B3 (∥ a)", "relative_intensity": 7, "raman_active": true, "kinetic_energy": "Se 59%, Sc 28%", "motion": "stretches Ag–Se"}, {"frequency_cm-1": 156, "symmetry": "B1 (∥ c)", "relative_intensity": 52, "raman_active": true, "kinetic_energy": "Se 68%, Sc 22%", "motion": "stretches Ag–Se"}, {"frequency_cm-1": 156, "symmetry": "A", "relative_intensity": null, "raman_active": true, "kinetic_energy": "Se 70%, Sc 18%", "motion": "stretches Ag–Se and Sc–Se"}, {"frequency_cm-1": 165, "symmetry": "B3 (∥ a)", "relative_intensity": 3, "raman_active": true, "kinetic_energy": "Se 76%, Ag 15%", "motion": "stretches Ag–Se"}, {"frequency_cm-1": 169, "symmetry": "A", "relative_intensity": null, "raman_active": true, "kinetic_energy": "Se 81%", "motion": "stretches Ag–Se"}, {"frequency_cm-1": 173, "symmetry": "B2 (∥ b)", "relative_intensity": 0, "raman_active": true, "kinetic_energy": "Se 85%", "motion": "stretches Ag–Se"}, {"frequency_cm-1": 175, "symmetry": "B1 (∥ c)", "relative_intensity": 34, "raman_active": true, "kinetic_energy": "Sc 60%, Se 39%", "motion": "stretches Sc–Se"}, {"frequency_cm-1": 179, "symmetry": "B3 (∥ a)", "relative_intensity": 100, "raman_active": true, "kinetic_energy": "Sc 57%, Se 42%", "motion": "stretches Sc–Se"}, {"frequency_cm-1": 181, "symmetry": "B2 (∥ b)", "relative_intensity": 0, "raman_active": true, "kinetic_energy": "Sc 58%, Se 42%", "motion": "stretches Sc–Se"}, {"frequency_cm-1": 181, "symmetry": "A", "relative_intensity": null, "raman_active": true, "kinetic_energy": "Sc 66%, Se 34%", "motion": "stretches Sc–Se"}, {"frequency_cm-1": 184, "symmetry": "B3 (∥ a)", "relative_intensity": 36, "raman_active": true, "kinetic_energy": "Se 69%, Sc 29%", "motion": "stretches Sc–Se"}, {"frequency_cm-1": 184, "symmetry": "B1 (∥ c)", "relative_intensity": 39, "raman_active": true, "kinetic_energy": "Sc 50%, Se 49%", "motion": "stretches Sc–Se"}, {"frequency_cm-1": 194, "symmetry": "A", "relative_intensity": null, "raman_active": true, "kinetic_energy": "Se 70%, Sc 25%", "motion": "stretches Sc–Se"}, {"frequency_cm-1": 195, "symmetry": "B1 (∥ c)", "relative_intensity": 1, "raman_active": true, "kinetic_energy": "Se 98%"}, {"frequency_cm-1": 200, "symmetry": "B3 (∥ a)", "relative_intensity": 3, "raman_active": true, "kinetic_energy": "Sc 51%, Se 45%", "motion": "stretches Sc–Se"}, {"frequency_cm-1": 201, "symmetry": "B2 (∥ b)", "relative_intensity": 97, "raman_active": true, "kinetic_energy": "Sc 70%, Se 30%", "motion": "stretches Sc–Se"}, {"frequency_cm-1": 249, "symmetry": "A", "relative_intensity": null, "raman_active": true, "kinetic_energy": "Sc 87%", "motion": "stretches Sc–Se"}, {"frequency_cm-1": 251, "symmetry": "B1 (∥ c)", "relative_intensity": 8, "raman_active": true, "kinetic_energy": "Sc 84%, Se 15%", "motion": "stretches Sc–Se"}, {"frequency_cm-1": 259, "symmetry": "B2 (∥ b)", "relative_intensity": 10, "raman_active": true, "kinetic_energy": "Sc 71%, Se 27%", "motion": "stretches Sc–Se"}, {"frequency_cm-1": 264, "symmetry": "B3 (∥ a)", "relative_intensity": 0, "raman_active": true, "kinetic_energy": "Sc 74%, Se 25%", "motion": "stretches Sc–Se"}]}, "ground_state": {"method": "r²SCAN", "program": "dft", "energy_above_hull_meV_per_atom": 18, "magnetic_order": "none"}, "notes_on_the_results": {"notes": ["The second strongest line, at 201 cm⁻¹, is 97% as strong as the strongest, so a small error could make them change places.", "The Born charges, as means over directions and each element's atoms, are 1.19 for Ag, 4.31 for Sc and −2.75 for Se. A line's dipole needn't follow from the mean Born charges, since their principal values run from −4.01 to −1.59 for Se.", "The remaining notes are on the crystal's structure and ground state.", "Another structure of this formula, one from the Materials Project in space group P-3m1, lies 18 meV per atom below the crystal."]}, "run_times": {"this_property": ["r²SCAN DFPT Γ-point phonons, permittivity and Born charges with their ground state (16 atoms, 64 k-points, further k-points of its own for the field's response): 4.2 min on 16 vCPUs (Intel Xeon)."]}}